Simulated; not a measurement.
{"property": "core-level binding energies and their shifts (XPS)", "surface": "bare monoclinic HfO₂(001)", "species": "Mo(CO)6 (hexacarbonylmolybdenum), adsorbed whole. 1 of its O is bonded to 2 Hf of the surface; 1 of its O is bonded to 1 Hf of the surface; 1 of its C is bonded to 1 O of the surface. Within the slab 2 Hf–O bonds opened and 1 Hf–O bond formed.", "structure_from": "r²SCAN+rVV10 in our DFT code relaxed it, after a search with a learned potential. It's the lowest structure found in which the adsorbate stays whole, and its reactions, which may lead lower, weren't searched for. In that functional it lies at -2.29 eV from the clean slab and the free adsorbate.", "series": ["Core levels after adsorption of compounds of Mo on bare monoclinic HfO₂(001), changing the ligands", "Core levels after adsorption of Mo(CO)6 on monoclinic HfO₂(001), changing how the surface is ended"], "slab": "The slab was cut from the bulk crystal, with 4 trilayers, of which the lowest is held. Its back is bare and relaxed. Here its cell has 70 O, 32 Hf, Mo and 6 C in all, on 1.06 nm², which makes 0.95 of the added species per nm². The clean face is metastable, as a rearranged form of a slab of 96 atoms lies about 0.4 eV lower in r²SCAN+rVV10.", "definition": "A binding energy is the energy that takes one electron out of that atom's core shell, with the other electrons relaxed and the nuclei held, as in the main line of an X-ray photoelectron spectrum (XPS). It counts from the clean face's vacuum level, with the substrate's own lines held where they are on the clean face, as spectra are aligned in practice. A measured spectrum counts from the sample's Fermi level, and so lies several eV lower, so it's the distances between the lines here, the substrate's included, that compare with one. A shift is this line less the other, so that a positive one is a higher binding energy. Its initial-state part is the change in the depth of the shell's Kohn–Sham level without a hole, and its final-state part is the rest, which is negative where the hole is better screened. Satellites, multiplets and vibrations are left out.", "method": "Plane-wave PAW DFT in VASP 6.6.1, in r²SCAN, HSE06 and PBEsol, all on that one structure, with a cutoff of 450 eV, real-space projectors, Gaussian smearing of 0.05 eV, the Γ point, and the Coulomb kernel cut off across the vacuum. The PAW files are O, Hf_sv_GW, Mo_sv and C. Each energy is the difference of two self-consistent total energies, with and without the hole (ΔSCF). The hole is spherical and has no spin, and the rest of the core is frozen. The runs have no spin. The electron leaves the slab. Our own classical correction turns the thin slab, with a hole in every cell, into a thick solid with one hole. It treats the hole as a charge in a layered dielectric (after Komsa and Pasquarello, Phys. Rev. Lett. 110, 095505, 2013), whose permittivity is the slab's own answer to a field in r²SCAN. With a hole the bands' fillings are held, with few or no empty bands, so VASP's warnings of too few bands and of their order are expected. The energy is minimised until a step gains under 3 meV, or for at most 16 steps (twice, if those still gain over 30), in PBEsol from the ground state's orbitals, and then in each other functional from the last one's. That aims at the state which grows out of the ground state, though where the hole pulls an empty level down, electrons can drift into it. Charges are Bader's, from critic2, and count the hole's own. They're only a rough guide to a shift, since a hole makes its atom's basin swell, and the border between two atoms of one element moves easily. So a species' gain of Bader electrons overstates what the hole draws from the slab, most of all where its atom is bonded to the surface. A bond here is a distance within about 0.4 Å of the sum of two covalent radii.", "scale": "", "known_errors": "Our lab check was on OH, water and small molecules on oxides, half of them on TiO₂. r²SCAN missed 14 measured shifts between two lines of one element in one sample by 0.30 eV on average, or 11% of their mean size (HSE06 by 0.31 eV and PBEsol by 0.29 eV), and by 1.1 at most, and had the right sign in 14 of the 14 of 0.2 eV or more. It missed 4 distances between lines of unlike elements by 0.34 eV on average, or 0.16% (HSE06 by 0.26 eV and PBEsol by 0.53 eV), and by 0.5 at most. That met our own marks. It had no case like this one, with such a species on this sort of substrate, so these values' errors may be larger. A transition metal's own line in a compound is less sure: r²SCAN missed 6 measured shifts of Ti, Cr, Fe and Co between gases by 0.45 eV on average, or 18% (HSE06 by 0.30 eV). The scale of Mo and Hf is set in a metallic crystal, and carries over to other materials less well. On such scales r²SCAN's binding energies of gases were off from measurements by -0.1 to +0.1 eV for Sn, -1.2 to -0.3 eV for Ti, -1.1 to -0.3 eV for Cr, +0.3 to +0.4 eV for Fe and +0.2 to +0.9 eV for Co (at most 0.3%), and no other element was tested. A distance between such a line and another element's has that error too, and shifts between like compounds should be surer. On the molecules by which we chose the PAW files, r²SCAN's shifts differed on average from those of all-electron PySCF, whose whole core relaxes, by 0.17 eV for Mo (3%; 4 molecules; 0.04 eV in the final-state part alone), 0.03 eV for O (2%; 8 molecules; 0.05 eV in the final-state part alone), 0.05 eV for C (1%; 10 molecules; 0.03 eV in the final-state part alone) and 0.04 eV for Hf (2%; 3 molecules; 0.25 eV in the final-state part alone). In tests on a few insulators and semiconductors, a line moved by 0.03 eV on average and 0.16 at most with the holes twice as far apart, at the same coverage (21 holes, in PBEsol); by 0.03 eV on average and 0.10 at most with a thicker slab (9 holes, in PBEsol); by 0.01 eV on average and 0.08 at most with a finer k-mesh (15 holes, in PBEsol); by 0.03 eV on average and 0.13 at most with a cutoff of 600 eV and exact projectors (9 holes, in r²SCAN). Between our thin slabs of one compound, the distance of the substrate's own lines from each other varies by up to about 0.4 eV (0.7 in SrTiO₃). No shift of a surface species from a free molecule was checked against measurements, and such a one also has the error of the face's vacuum level. The lines are for this coverage, and include the field of the species in the other cells. In three PBEsol tests outside metals, a quarter of the coverage moved a line by 0.14 to 0.37 eV, or 14 to 27% of the species' change to the vacuum level. A line also depends on its structure: bonds 0.02 Å shorter moved one molecule's Hf 4f by 0.22 eV.", "not_calculated": "The lines of 1 further sort of atom in or beside the species.", "substrate": {"about": "Its own lines are of a hole on one atom near the clean slab's middle, which is only 5 Å under its outermost atoms, moved by their initial-state shifts to the mean of that element's atoms there.", "binding_energy_eV": {"Hf 4f7/2": {"r²SCAN": 22.11, "HSE06": 22.1, "PBEsol": 21.76}, "O 1s": {"r²SCAN": 536.05, "HSE06": 536.04, "PBEsol": 536.18}}, "standard_deviation_of_those_atoms'_levels_in_r²SCAN_eV": {"Hf": 0.02, "O": 0.19}, "electronic_permittivity_in_the_slab's_middle_in_r²SCAN": 4.2, "change_of_the_vacuum_level_from_the_clean_face's_in_r²SCAN_eV": 0.44}, "lines": [{"line": "Mo 3d5/2", "atom": "Mo1", "which_is": "Mo in Mo(CO)6, bonded to 6 C", "atoms_like_it_with_itself": 1, "bond_lengths_ang": {"C": [1.93, 2.06, 2.06, 2.07, 2.1, 2.19]}, "height_over_the_clean_face's_outermost_heavy_atom_ang": 3.0, "binding_energy_eV": {"r²SCAN": 233.37, "HSE06": 233.41, "PBEsol": 233.31}, "shifts": [{"from": "free Mo(CO)6's Mo bonded to 6 C", "eV": {"r²SCAN": -1.48, "HSE06": -1.44, "PBEsol": -1.49}, "initial-state_part_in_r²SCAN_eV": -0.43, "final-state_part_in_r²SCAN_eV": -1.05}], "in_r²SCAN": {"bader_charge_without_and_with_the_hole_e": [1.42, 1.12], "species'_gain_of_bader_electrons_with_the_hole": 0.17, "correction_for_the_hole's_images_already_included_eV": 3.59}}, {"line": "O 1s", "atom": "O2", "which_is": "O in Mo(CO)6, bonded to C, and to 2 Hf of the surface", "atoms_like_it_with_itself": 1, "bond_lengths_ang": {"C": [1.37], "surface Hf": [2.09, 2.34]}, "height_over_the_clean_face's_outermost_heavy_atom_ang": -0.1, "binding_energy_eV": {"r²SCAN": 537.32, "HSE06": 537.32, "PBEsol": 537.39}, "shifts": [{"from": "the substrate's own line", "eV": {"r²SCAN": 1.27, "HSE06": 1.27, "PBEsol": 1.21}, "initial-state_part_in_r²SCAN_eV": 1.0, "final-state_part_in_r²SCAN_eV": 0.27}, {"from": "free Mo(CO)6's O bonded to C", "eV": {"r²SCAN": -2.47, "HSE06": -2.48, "PBEsol": -2.4}, "initial-state_part_in_r²SCAN_eV": -1.13, "final-state_part_in_r²SCAN_eV": -1.34}], "in_r²SCAN": {"bader_charge_without_and_with_the_hole_e": [-1.31, -0.79], "species'_gain_of_bader_electrons_with_the_hole": 0.26, "correction_for_the_hole's_images_already_included_eV": 3.35}}, {"line": "C 1s", "atom": "C3", "which_is": "C in Mo(CO)6, bonded to O and Mo, and to O of the surface", "atoms_like_it_with_itself": 1, "bond_lengths_ang": {"O": [1.37], "Mo": [2.19], "surface O": [1.27]}, "height_over_the_clean_face's_outermost_heavy_atom_ang": 1.0, "binding_energy_eV": {"r²SCAN": 292.59, "HSE06": 292.89, "PBEsol": 292.61}, "shifts": [{"from": "free Mo(CO)6's C bonded to O and Mo", "eV": {"r²SCAN": -0.81, "HSE06": -0.87, "PBEsol": -0.79}, "initial-state_part_in_r²SCAN_eV": 0.74, "final-state_part_in_r²SCAN_eV": -1.55}], "in_r²SCAN": {"bader_charge_without_and_with_the_hole_e": [1.18, 0.36], "species'_gain_of_bader_electrons_with_the_hole": 0.73, "correction_for_the_hole's_images_already_included_eV": 3.53}}, {"line": "O 1s", "atom": "O4", "which_is": "O in Mo(CO)6, bonded to C, and to Hf of the surface", "atoms_like_it_with_itself": 1, "bond_lengths_ang": {"C": [1.2], "surface Hf": [2.22]}, "height_over_the_clean_face's_outermost_heavy_atom_ang": 1.1, "binding_energy_eV": {"r²SCAN": 538.53, "HSE06": 538.48, "PBEsol": 538.57}, "shifts": [{"from": "the substrate's own line", "eV": {"r²SCAN": 2.49, "HSE06": 2.44, "PBEsol": 2.38}, "initial-state_part_in_r²SCAN_eV": 2.12, "final-state_part_in_r²SCAN_eV": 0.37}, {"from": "free Mo(CO)6's O bonded to C", "eV": {"r²SCAN": -1.25, "HSE06": -1.31, "PBEsol": -1.23}, "initial-state_part_in_r²SCAN_eV": -0.01, "final-state_part_in_r²SCAN_eV": -1.24}], "in_r²SCAN": {"bader_charge_without_and_with_the_hole_e": [-1.26, -0.77], "species'_gain_of_bader_electrons_with_the_hole": 0.16, "correction_for_the_hole's_images_already_included_eV": 3.53}}, {"line": "O 1s", "atom": "O5", "which_is": "O in Mo(CO)6, bonded to C", "atoms_like_it_with_itself": 3, "bond_lengths_ang": {"C": [1.14]}, "height_over_the_clean_face's_outermost_heavy_atom_ang": 3.0, "binding_energy_eV": {"r²SCAN": 538.39, "HSE06": 538.4, "PBEsol": 538.4}, "shifts": [{"from": "the substrate's own line", "eV": {"r²SCAN": 2.34, "HSE06": 2.36, "PBEsol": 2.22}, "initial-state_part_in_r²SCAN_eV": 1.67, "final-state_part_in_r²SCAN_eV": 0.67}, {"from": "free Mo(CO)6's O bonded to C", "eV": {"r²SCAN": -1.4, "HSE06": -1.39, "PBEsol": -1.39}, "initial-state_part_in_r²SCAN_eV": -0.46, "final-state_part_in_r²SCAN_eV": -0.94}], "in_r²SCAN": {"bader_charge_without_and_with_the_hole_e": [-1.13, -0.68], "species'_gain_of_bader_electrons_with_the_hole": 0.15, "range_of_the_like_atoms'_initial-state_shifts_from_this_one_eV": [-0.11, 0.02], "correction_for_the_hole's_images_already_included_eV": 3.61}}, {"line": "O 1s", "atom": "O6", "which_is": "O in Mo(CO)6, bonded to C", "atoms_like_it_with_itself": 1, "bond_lengths_ang": {"C": [1.14]}, "height_over_the_clean_face's_outermost_heavy_atom_ang": 3.7, "binding_energy_eV": {"r²SCAN": 538.9, "HSE06": 538.96, "PBEsol": 538.87}, "shifts": [{"from": "the substrate's own line", "eV": {"r²SCAN": 2.85, "HSE06": 2.92, "PBEsol": 2.69}, "initial-state_part_in_r²SCAN_eV": 2.09, "final-state_part_in_r²SCAN_eV": 0.76}, {"from": "free Mo(CO)6's O bonded to C", "eV": {"r²SCAN": -0.89, "HSE06": -0.83, "PBEsol": -0.93}, "initial-state_part_in_r²SCAN_eV": -0.04, "final-state_part_in_r²SCAN_eV": -0.85}], "in_r²SCAN": {"bader_charge_without_and_with_the_hole_e": [-1.12, -0.67], "species'_gain_of_bader_electrons_with_the_hole": 0.14, "correction_for_the_hole's_images_already_included_eV": 3.65}}, {"line": "C 1s", "atom": "C7", "which_is": "C in Mo(CO)6, bonded to O and Mo", "atoms_like_it_with_itself": 5, "bond_lengths_ang": {"O": [1.14], "Mo": [2.06]}, "height_over_the_clean_face's_outermost_heavy_atom_ang": 3.0, "binding_energy_eV": {"r²SCAN": 292.04, "HSE06": 292.41, "PBEsol": 292.05}, "shifts": [{"from": "free Mo(CO)6's C bonded to O and Mo", "eV": {"r²SCAN": -1.36, "HSE06": -1.36, "PBEsol": -1.35}, "initial-state_part_in_r²SCAN_eV": -0.43, "final-state_part_in_r²SCAN_eV": -0.93}], "in_r²SCAN": {"bader_charge_without_and_with_the_hole_e": [0.92, 0.4], "species'_gain_of_bader_electrons_with_the_hole": 0.16, "range_of_the_like_atoms'_initial-state_shifts_from_this_one_eV": [-0.14, 0.33], "correction_for_the_hole's_images_already_included_eV": 3.61}}, {"line": "Hf 4f7/2", "atom": "Hf8", "which_is": "surface Hf bonded to 4 O, and to 2 O of the species", "atoms_like_it_with_itself": 1, "bond_lengths_ang": {"O": [1.92, 1.99, 2.11, 2.13], "species O": [2.22, 2.34]}, "height_over_the_clean_face's_outermost_heavy_atom_ang": -0.8, "doubt": "Its energy was slow to settle, probably as electrons drifted into a level that the hole pulls down. So every functional's value may include some or all of that transfer, and a measured line may be split, or lie higher. ", "binding_energy_eV": {"r²SCAN": 22.26, "HSE06": 22.3, "PBEsol": 21.92}, "shifts": [{"from": "the substrate's own line", "eV": {"r²SCAN": 0.15, "HSE06": 0.2, "PBEsol": 0.16}, "initial-state_part_in_r²SCAN_eV": 0.14, "final-state_part_in_r²SCAN_eV": 0.01}], "in_r²SCAN": {"bader_charge_without_and_with_the_hole_e": [2.61, 2.72], "correction_for_the_hole's_images_already_included_eV": 3.26}}, {"line": "O 1s", "atom": "O9", "which_is": "surface O bonded to Hf, and to C of the species", "atoms_like_it_with_itself": 1, "bond_lengths_ang": {"Hf": [2.07], "species C": [1.27]}, "height_over_the_clean_face's_outermost_heavy_atom_ang": 0.6, "binding_energy_eV": {"r²SCAN": 537.29, "HSE06": 537.25, "PBEsol": 537.35}, "shifts": [{"from": "the substrate's own line", "eV": {"r²SCAN": 1.24, "HSE06": 1.2, "PBEsol": 1.17}, "initial-state_part_in_r²SCAN_eV": 0.81, "final-state_part_in_r²SCAN_eV": 0.43}], "in_r²SCAN": {"bader_charge_without_and_with_the_hole_e": [-1.28, -0.76], "correction_for_the_hole's_images_already_included_eV": 3.42}}, {"line": "Hf 4f7/2", "atom": "Hf10", "which_is": "surface Hf bonded to 5 O, and to O of the species", "atoms_like_it_with_itself": 1, "bond_lengths_ang": {"O": [1.99, 2.0, 2.12, 2.13, 2.2], "species O": [2.09]}, "height_over_the_clean_face's_outermost_heavy_atom_ang": -1.3, "binding_energy_eV": {"r²SCAN": 22.02, "HSE06": 22.02, "PBEsol": 21.67}, "shifts": [{"from": "the substrate's own line", "eV": {"r²SCAN": -0.09, "HSE06": -0.08, "PBEsol": -0.08}, "initial-state_part_in_r²SCAN_eV": -0.18, "final-state_part_in_r²SCAN_eV": 0.09}], "in_r²SCAN": {"bader_charge_without_and_with_the_hole_e": [2.62, 2.76], "correction_for_the_hole's_images_already_included_eV": 3.17}}, {"line": "Hf 4f7/2", "atom": "Hf11", "which_is": "surface Hf bonded to 6 O", "atoms_like_it_with_itself": 1, "bond_lengths_ang": {"O": [1.95, 2.0, 2.07, 2.19, 2.2, 2.24]}, "height_over_the_clean_face's_outermost_heavy_atom_ang": -0.7, "binding_energy_eV": {"r²SCAN": 21.64, "HSE06": 21.65, "PBEsol": 21.32}, "shifts": [{"from": "the substrate's own line", "eV": {"r²SCAN": -0.47, "HSE06": -0.46, "PBEsol": -0.44}, "initial-state_part_in_r²SCAN_eV": -0.58, "final-state_part_in_r²SCAN_eV": 0.11}], "in_r²SCAN": {"bader_charge_without_and_with_the_hole_e": [2.62, 2.75], "correction_for_the_hole's_images_already_included_eV": 3.23}}], "agreement_of_the_functionals": {"shifts_whose_sign_they_agree_on": 14, "shifts_whose_sign_they_disagree_on": 0, "other_shifts_within_0.1_eV_of_zero_in_one_or_more": 1, "their_mean_span": "0.07 eV, or 5% of the shifts' mean size"}, "clean_face's_top_atoms'_binding_energies_in_r²SCAN_eV": ["O bonded to 2 Hf, 0.3 Å deep: 535.15", "Hf bonded to 5 O, 0.9 Å deep: 22.14", "Hf bonded to 6 O, 1.1 Å deep: 21.97", "O bonded to 3 Hf, 1.7 Å deep: 536.33", "O bonded to 4 Hf, 2.0 Å deep: 536.36", "O bonded to 4 Hf, 2.6 Å deep: 536.13"], "structure": {"about": "In Å, with z along the outward normal. The atoms with lines are numbered, and the rest of the species and the slab's nearest atoms follow.", "cell_ang": [[10.179, 0.0, 0.0], [0.0, 10.368, 0.0], [0.0, 0.0, 26.0]], "atoms": ["Mo1 0.00 0.00 0.00", "O2 -0.08 -0.19 -3.10", "C3 -0.86 0.06 -2.01", "O4 2.47 0.34 -1.85", "O5 0.30 -3.19 0.08", "O6 -3.13 -0.26 0.76", "C7 -0.18 2.05 0.08", "Hf8 1.73 1.13 -3.78", "O9 -2.06 0.34 -2.33", "Hf10 0.13 -1.92 -4.25", "Hf11 -3.49 1.05 -3.66", "O -0.29 3.19 0.13", "C 0.79 0.03 1.90", "O 1.25 0.06 2.95", "C 1.65 0.19 -0.98", "C -2.02 -0.17 0.55", "C 0.18 -2.06 0.02", "O 0.71 2.50 -2.90", "O -4.32 2.61 -2.85", "O 3.21 2.26 -4.48", "O 1.03 -3.16 -2.98", "O -1.60 -2.85 -4.56", "O -4.98 -0.18 -3.13", "O 0.86 1.96 -5.52", "O 1.13 -3.21 -5.61", "O 1.58 -0.59 -5.04", "O -1.91 2.28 -4.53", "O -0.80 -0.95 -5.98", "O -4.28 1.97 -5.49", "O -3.48 -0.58 -5.20", "Hf 2.28 -4.30 -3.95", "Hf -5.46 3.59 -4.08", "Hf -4.95 -1.81 -4.18", "Hf -0.44 3.58 -4.10", "Hf 2.65 -2.01 -6.43", "Hf 2.46 3.05 -6.40", "Hf -2.48 -2.01 -6.46", "Hf -2.65 3.02 -6.36", "Hf 0.25 0.48 -6.85", "Hf -4.80 0.47 -6.82", "O 3.49 -2.85 -4.55"]}, "run_times": ["the ground state of a slab in VASP, in PBEsol and then r²SCAN and then HSE06, with its answer to a field (109 atoms): 2,842 s on 16 vCPUs (AMD EPYC).", "a core hole of a slab in VASP, in PBEsol and then r²SCAN and then HSE06, 11 runs (109 atoms): 1,276 to 1,919 s each on 16 vCPUs (AMD EPYC, Intel Xeon)."]}